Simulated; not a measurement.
{"formula": "Y4CuPSe2", "space_group": "P2/m", "property": "relaxed structure and formation energy", "method": {"name": "r²SCAN", "program": "dft", "known_error": "On compounds other than oxides and halides in our tests, it missed measured formation enthalpies by 0.06 eV per atom and volumes by 1.6% on average. Its competing phases and elements may have used any of our builds. Put on one zero, their energies agreed within 0.13 meV per atom in nine of ten, but about one magnetic run in fifty ended in another state."}, "notes": ["A learned potential took the relaxation's first steps, and DFT finished it. No distortion of lower symmetry was looked for, except any that an order of spins or orbitals brings, so the crystal may be unstable against one.", "The hull is built from a list of measured and predicted phases of these elements, in the same method. Most of those were relaxed by a learned potential and then loosely by DFT, which in a few left the potential's cell as it was.", "In our tests the cohesive energies of 22 transition metals missed by 0.4 eV per atom on average, and a compound carries its elements' errors in proportion.", "The states at the Fermi level are averaged over about 0.1 eV.", "A label such as Y1 counts that element's sites, in the structure's order.", "Our list of phases has no other structure of this formula, so none was compared."], "structure": {"cell": {"a": 7.002, "b": 3.992, "c": 7.107, "beta": 108.58}, "sites": [["Y", "2m", 0.2582, 0, 0.7663], ["Y", "2n", 0.2474, 0.5, 0.2382], ["Cu", "1a", 0, 0, 0], ["P", "1e", 0.5, 0.5, 0], ["Se", "1f", 0, 0.5, 0.5], ["Se", "1g", 0.5, 0, 0.5]], "relaxed_in": "r²SCAN", "before_relaxation": {"source": "a calculated one from the Alexandria database", "space_group": "P2/m", "cell": {"a": 7.027, "b": 4.006, "c": 7.103, "beta": 108.6}, "sites": [["Y", "2m", 0.2606, 0, 0.7657], ["Y", "2n", 0.2505, 0.5, 0.2405], ["Cu", "1a", 0, 0, 0], ["P", "1e", 0.5, 0.5, 0], ["Se", "1f", 0, 0.5, 0.5], ["Se", "1g", 0.5, 0, 0.5]]}}, "values": {"formation_energy_eV_per_atom": -1.533, "energy_above_hull_meV_per_atom": 69, "cohesive_energy_eV_per_atom": 5.14, "band_gap_eV": 0.0, "states_at_fermi_level_per_eV_per_atom": 0.54, "unenhanced_sommerfeld_coefficient_mJ_per_K2_per_mol_of_atoms": 1.27, "density_g_per_cm3": 5.36, "volume_Å3_per_atom": 23.53, "magnetic_order": "none", "dimensions_of_bonding": 3, "is_polar": false, "nearest_neighbours_Å": {"Y–P": 2.8, "Y–Cu": 2.82, "Y–Se": 2.91}, "neighbours": {"Y1": "2 P at 2.80 Å, 1 Cu at 2.82 Å and 3 Se (1 at 2.91 and 2 at 2.94 Å)", "Y2": "1 P at 2.81 Å, 2 Cu at 2.83 Å and 3 Se (2 at 2.91 and 1 at 2.92 Å) [YPSe₃, with angles of 87, 91 and 178°]", "Cu": "6 Y (2 at 2.82 and 4 at 2.83 Å) [octahedron]", "P": "6 Y (4 at 2.80 and 2 at 2.81 Å)", "Se1": "6 Y (2 at 2.92 and 4 at 2.94 Å)", "Se2": "6 Y at 2.91 Å"}, "shortest_distances_of_other_pairs_Å": {"Y–Y": 3.92, "Cu–Cu": 3.99}, "lowest_mixture_of_other_formulas": [{"formula": "Y2PSe", "space_group": "R-3m", "share_of_atoms": 0.5, "formation_energy_eV_per_atom": -2.048, "structure_is_by_analogy": true}, {"formula": "Y6CuSe5", "space_group": "C2/m", "share_of_atoms": 0.3, "formation_energy_eV_per_atom": -1.765, "structure_is_from": "Alexandria"}, {"formula": "YCu", "space_group": "Pnma", "share_of_atoms": 0.2, "formation_energy_eV_per_atom": -0.242, "structure_is_from": "the Materials Project"}], "energy_above_that_mixture_meV_per_atom": 69}, "notes_on_the_results": {"notes": ["Through its 2 P and 3 Se, Y1 shares edges with 8 Y, and corners with 9 Y (Y–P/Se–Y 88 to 180°). Through its 1 P and 3 Se, Y2 shares edges with 5 Y, and corners with 10 Y (Y–P/Se–Y 87 to 180°). That count leaves out Cu.", "The formation energy is relative to hcp Y (ferromagnetic in r²SCAN, unlike the real metal; the moments lower that metal by about 40 meV per Y atom), fcc Cu, black P (measured enthalpies usually start from red P or else from white P, which lies higher) and trigonal Se.", "No lower state came from starting with parallel spins."]}, "run_times": {"relaxation_and_ground_state": ["The learned potential PET-MAD, first guess at the structure, which DFT may not use (8 atoms): 11 s on 4 vCPUs (Intel Xeon).", "r²SCAN single point, 4 runs (8 atoms): from 7 s (168 k-points, light settings) to 22 s (54 k-points, spin-polarised) on 4 vCPUs, summing to 63 s.", "r²SCAN single point (8 atoms, 480 k-points): 9 s on 16 vCPUs (AMD EPYC).", "r²SCAN relaxation (8 atoms, 224 k-points, 5 steps): 13 s on 16 vCPUs (AMD EPYC).", "r²SCAN single point with band energies (8 atoms, 240 k-points, bands at 324 k-points): 9 s on 16 vCPUs (AMD EPYC).", "Together these used 13 vCPU-minutes."]}}